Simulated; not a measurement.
{"formula": "Na3As", "space_group": "P6_3/mmc", "property": "orbital make-up of the electronic states", "method": {"name": "r²SCAN, with Löwdin's projections of the states", "program": "our DFT code", "known_error": "In our tests on 61 crystals, our DFT code and VASP agreed within 0.05 eV on a centre and 1 point on a share nine times in ten, but another choice of orbitals often changes a share by 10 to 60% of itself, and typically moves a centre by 0.1 eV, or by 0.3 for an early metal's d and 0.7 for a metal's p."}, "notes": ["Our DFT code projects the states on free atoms' orbitals, made orthogonal by Löwdin's method, and our own script averages over energy, so counts and shares are approximate.", "A shell's centre is the mean energy of the middle 80% of its filled states, over all its element's atoms, and its marks are the means around their 10% and 90% points. Its count includes its share of the bonds, so a formally empty shell has one too.", "Energies are from the valence-band top, and states are counted down to −17 eV. A shell may have gaps between its marks, so its centre is a mean and needn't be a level. Weight in a distant band can pull a mark far out, and the centre too.", "The shares of the highest filled and the lowest empty state are means over any states that are degenerate with them. Those within 0.3 eV can differ, since a flatter band nearby can outweigh that state."], "caution": "Some of these results are doubtful; see the notes after them.", "structure": {"cell": {"a": 5.04, "c": 8.976}, "sites": [["Na", "2b", 0, 0, 0.25], ["Na", "4f", "1/3", "2/3", 0.5808], ["As", "2c", "1/3", "2/3", 0.25]], "relaxed_in": "r²SCAN", "starting_structure": "a calculated one from the Materials Project"}, "values": {"filled_shells": {"As 4s": {"electrons_per_atom": 1.8, "centre_eV": -9.01, "lower_mark_eV": -9.1, "upper_mark_eV": -8.4}, "As 4p": {"electrons_per_atom": 4.8, "centre_eV": -0.85, "lower_mark_eV": -1.8, "upper_mark_eV": -0.3}}, "shares_within_0.3_eV_of_the_valence_band_top_percent": {"As 4p": 96, "the rest": 4}, "shares_within_0.3_eV_of_the_conduction_band_bottom_percent": {"As 4s": 27, "As 4p": 14, "the rest": 60}, "shares_of_the_highest_filled_state_percent": {"As 4p": 97, "the rest": 3}, "shares_of_the_lowest_empty_state_percent": {"As 4s": 31, "the rest": 69}}, "ground_state": {"method": "r²SCAN", "program": "our DFT code", "energy_above_hull_meV_per_atom": 0, "magnetic_order": "none"}, "notes_on_the_results": {"notes": ["At the conduction-band bottom the band is so light that few k-points lie near it, so the shares within 0.3 eV of it may be off by 10 points.", "The rest of the states lies in shells that aren't named, such as most elements' outer s, or in no orbital, as between the atoms. At the conduction-band bottom it is so large that the named shells are a poor description. Most metals' empty p shells aren't projected on, so their neighbours' counts and shares take in part of that weight.", "The remaining notes are on the crystal's structure and ground state.", "At its size, the gap in r²SCAN is typically 20 to 40% too narrow, by our tests, and can be under half the real one."]}, "run_times": {"this_property": ["Our DFT code, r²SCAN single point with density of states (8 atoms, 196 k-points, 1,183-point k-mesh for the density of states): 6 s on 16 vCPUs (AMD EPYC)."]}}